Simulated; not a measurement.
{"material": "amorphous Mg₀.₇Hf₀.₃O₁.₃ on 4H-SiC", "family": "amorphous insulators on GaN and silicon carbide", "design": {"channel": "4H-SiC", "host": "Mg", "guest": "Hf", "share": 0.3, "nitrogen": 0}, "what": "one cell of amorphous Mg₀.₇Hf₀.₃O₁.₃", "formula": "Hf15Mg35O65", "method": "Quenched from the melt with the learned potential PET-MAD, which also gave the vibrations, and relaxed with its cell in r²SCAN (our DFT code). The gap with vibrations is from one snapshot, so its difference from the gap at rest is noisy. A gap is at Γ. It passes over one filled level for every 20 anions, and up to as many empty ones that are spread over fewer than ten atoms. The optical permittivity is from r²SCAN in VASP.", "check_against_measurements": {"summary": "Barriers for holes were compared with 18 photoemission values from three groups, mostly of simple oxides on GaN. A change of insulator within one group's values was 0.63 eV off, against 1.03 eV for predicting no change, but among the metal oxides alone it was hardly better than predicting no change. Barriers for electrons failed the same check (1.6 eV off, no better than no change), and oxynitrides, the interface's own dipole and the other properties are unchecked.", "properties": {"barrier for holes": {"bar": "missed, with an error in a change of 0.63 eV, where 0.5 was allowed and predicting no change gives 1.03", "least_change_taken_as_resolved": "0.65 eV"}}, "failed": {"barrier for electrons": "an error in a change of 1.63 eV, against a bar of 0.50 and 1.60 for predicting no change"}}, "known_limit": "Against 12 measured cases on GaN and SiC, ten of this method's conduction edges were within about 0.8 eV, as often high as low. MgO's was about 3 eV too low, and that of an oxide of Al and Ti 1.5 eV too high. So a change in the barrier for electrons between insulators was no better than predicting none.", "caveats": ["By our own rule, a cell is partly crystallised if its cations' strongest Bragg peak is over half a perfect crystal's. Glassy ones have 0.15 to 0.4 of it, and some lie between.", "The hybrid's gaps of these glasses can miss those of real films by about 2 eV either way. Silica's is 9.9 eV against a measured 8.9 (Afanas'ev and Stesmans, 2000), and MgO's barriers on GaN are 2.3 eV for holes and 0.1 for electrons, against a measured 1.2 and 2.8 (Supardan and colleagues, 2019)."], "quench_ps": 14.7, "partly_crystallised": false, "density_g_cm3": 5.47, "optical_permittivity_zz": 3.288, "gap_ev": {"r2scan": 4.086, "hse06": 5.06, "dielectric_dependent_pbe0": 6.299, "dielectric_dependent_pbe0_with_vibrations": 6.05}, "cations": {"Hf": {"anions_around": 5.933, "median_bond_angstrom": 2.081}, "Mg": {"anions_around": 4.743, "median_bond_angstrom": 2.029}}, "largest_force_left_ev_angstrom": 0.035, "structure_from_learned_potential": {"lattice_angstrom": [[11.169, 0.0, 0.0], [0.0, 11.169, 0.0], [0.0, 0.0, 11.169]], "sites_fractional": [["O", 0.3746, 0.8981, 0.4777], ["O", 0.7636, 0.7235, 0.7049], ["Mg", 0.2549, 0.2997, 0.2209], ["O", 0.1795, 0.3712, 0.5671], ["Mg", 0.1919, 0.1236, 0.7183], ["Mg", 0.8231, 0.8165, 0.8542], ["Hf", 0.0499, 0.922, 0.862], ["Mg", 0.7397, 0.7891, 0.5359], ["O", 0.1065, 0.34, 0.3211], ["Mg", 0.1247, 0.2324, 0.4653], ["O", 0.283, 0.6766, 0.0687], ["Mg", 0.9238, 0.6493, 0.6879], ["Mg", 0.3267, 0.4234, 0.4829], ["O", 0.8898, 0.2232, 0.0733], ["Hf", 0.617, 0.4863, 0.9065], ["Mg", 0.2348, 0.0435, 0.0598], ["Hf", 0.5215, 0.0117, 0.9097], ["O", 0.0556, 0.7014, 0.5636], ["O", 0.0599, 0.1071, 0.8446], ["Hf", 0.5816, 0.7666, 0.7525], ["O", 0.3951, 0.7337, 0.3295], ["Hf", 0.987, 0.2425, 0.2293], ["O", 0.2081, 0.4678, 0.1445], ["Mg", 0.6906, 0.2548, 0.7571], ["O", 0.9062, 0.956, 0.7205], ["O", 0.99, 0.4892, 0.6917], ["Mg", 0.6133, 0.7779, 0.0249], ["Mg", 0.6275, 0.0463, 0.6111], ["O", 0.2502, 0.5697, 0.4307], ["O", 0.6507, 0.6719, 0.4394], ["O", 0.493, 0.5775, 0.1738], ["O", 0.5955, 0.8737, 0.5993], ["O", 0.478, 0.0247, 0.2745], ["Hf", 0.8443, 0.839, 0.1403], ["O", 0.274, 0.2655, 0.7892], ["O", 0.6962, 0.4897, 0.2267], ["O", 0.6765, 0.4275, 0.7496], ["O", 0.185, 0.8899, 0.9712], ["O", 0.0012, 0.8666, 0.2297], ["Mg", 0.1394, 0.0016, 0.3087], ["Mg", 0.1438, 0.7909, 0.1308], ["Mg", 0.392, 0.525, 0.7373], ["Mg", 0.8784, 0.5893, 0.0762], ["Mg", 0.6362, 0.6587, 0.2671], ["O", 0.968, 0.55, 0.4061], ["O", 0.002, 0.7533, 0.8089], ["O", 0.8841, 0.8569, 0.4661], ["O", 0.3006, 0.735, 0.615], ["Mg", 0.9017, 0.4212, 0.8276], ["O", 0.8067, 0.0063, 0.1994], ["Mg", 0.074, 0.5043, 0.2607], ["Mg", 0.8738, 0.0052, 0.3644], ["Mg", 0.6463, 0.9832, 0.2624], ["O", 0.5272, 0.1693, 0.5169], ["O", 0.6594, 0.8892, 0.8717], ["O", 0.6594, 0.8188, 0.1949], ["O", 0.442, 0.4038, 0.6106], ["O", 0.257, 0.1508, 0.3654], ["Mg", 0.0257, 0.8939, 0.5865], ["Hf", 0.2488, 0.7537, 0.4483], ["O", 0.3989, 0.2912, 0.1163], ["Mg", 0.7875, 0.3652, 0.0863], ["O", 0.8585, 0.6823, 0.2471], ["Mg", 0.0335, 0.2348, 0.964], ["O", 0.0094, 0.1107, 0.3467], ["O", 0.4677, 0.877, 0.0414], ["O", 0.7603, 0.17, 0.6141], ["O", 0.7105, 0.0456, 0.4174], ["Mg", 0.4183, 0.2359, 0.6733], ["O", 0.1203, 0.8803, 0.4348], ["O", 0.804, 0.4837, 0.958], ["O", 0.8398, 0.2828, 0.3433], ["Mg", 0.8, 0.0794, 0.0393], ["Hf", 0.3949, 0.0705, 0.4379], ["O", 0.5642, 0.6594, 0.9023], ["O", 0.7003, 0.4052, 0.4776], ["Hf", 0.917, 0.131, 0.7037], ["O", 0.4498, 0.4308, 0.877], ["O", 0.2452, 0.9307, 0.195], ["O", 0.0715, 0.4017, 0.9146], ["Mg", 0.373, 0.2817, 0.9366], ["Mg", 0.3428, 0.7986, 0.9518], ["Hf", 0.5282, 0.397, 0.1947], ["Mg", 0.4997, 0.7483, 0.4973], ["Hf", 0.6827, 0.2249, 0.4311], ["Hf", 0.8179, 0.4637, 0.3508], ["Hf", 0.9872, 0.7397, 0.3687], ["O", 0.8573, 0.2484, 0.8262], ["O", 0.1315, 0.1871, 0.1153], ["O", 0.0408, 0.6492, 0.0499], ["Mg", 0.084, 0.5157, 0.535], ["Hf", 0.3248, 0.5858, 0.2408], ["O", 0.4284, 0.8698, 0.8024], ["O", 0.1444, 0.6828, 0.2809], ["Mg", 0.1603, 0.713, 0.7181], ["O", 0.902, 0.9364, 0.9804], ["O", 0.6179, 0.3607, 0.0389], ["O", 0.3308, 0.0872, 0.6157], ["O", 0.5943, 0.2471, 0.2756], ["O", 0.3817, 0.4187, 0.3118], ["Hf", 0.165, 0.5478, 0.9862], ["Mg", 0.6005, 0.4893, 0.5948], ["O", 0.514, 0.6341, 0.653], ["O", 0.9249, 0.4357, 0.1887], ["O", 0.1589, 0.9161, 0.7124], ["Mg", 0.1543, 0.3978, 0.7463], ["O", 0.3813, 0.1025, 0.9808], ["O", 0.6259, 0.0825, 0.0373], ["Mg", 0.4943, 0.1443, 0.1386], ["Mg", 0.3305, 0.9105, 0.6579], ["Mg", 0.4085, 0.8746, 0.2091], ["O", 0.7879, 0.7287, 0.01], ["O", 0.2306, 0.5741, 0.811], ["O", 0.5579, 0.134, 0.7693], ["O", 0.0556, 0.1434, 0.5999]]}, "structure_after_r2scan": {"lattice_angstrom": [[11.354, -0.122, 0.281], [-0.122, 11.033, 0.148], [0.281, 0.148, 11.08]], "sites_fractional": [["O", 0.3738, 0.905, 0.4764], ["O", 0.7649, 0.7203, 0.7044], ["Mg", 0.2528, 0.2987, 0.2251], ["O", 0.1723, 0.356, 0.5718], ["Mg", 0.1881, 0.1364, 0.7091], ["Mg", 0.825, 0.8176, 0.8544], ["Hf", 0.0528, 0.9181, 0.8634], ["Mg", 0.7347, 0.7795, 0.5324], ["O", 0.098, 0.3423, 0.3203], ["Mg", 0.1173, 0.2266, 0.4601], ["O", 0.2822, 0.677, 0.0651], ["Mg", 0.9255, 0.6481, 0.6913], ["Mg", 0.3214, 0.4207, 0.4875], ["O", 0.8969, 0.2272, 0.0692], ["Hf", 0.6199, 0.4818, 0.8999], ["Mg", 0.242, 0.0445, 0.0576], ["Hf", 0.5323, 0.0126, 0.9123], ["O", 0.0613, 0.7007, 0.5612], ["O", 0.0565, 0.1082, 0.8375], ["Hf", 0.5873, 0.7677, 0.7588], ["O", 0.3903, 0.7354, 0.3277], ["Hf", 0.9838, 0.2454, 0.2273], ["O", 0.2094, 0.4655, 0.1447], ["Mg", 0.6949, 0.2548, 0.7435], ["O", 0.9068, 0.9487, 0.728], ["O", 0.9967, 0.4883, 0.6969], ["Mg", 0.6145, 0.7715, 0.0343], ["Mg", 0.6278, 0.0441, 0.6005], ["O", 0.2448, 0.5676, 0.4365], ["O", 0.634, 0.6585, 0.4505], ["O", 0.4908, 0.5848, 0.1723], ["O", 0.5971, 0.8698, 0.5972], ["O", 0.4785, 0.0313, 0.2721], ["Hf", 0.8444, 0.8362, 0.1476], ["O", 0.2727, 0.2674, 0.7968], ["O", 0.6906, 0.4942, 0.2228], ["O", 0.6687, 0.4259, 0.7389], ["O", 0.1875, 0.8953, 0.9685], ["O", 0.0028, 0.8622, 0.226], ["Mg", 0.1377, 0.008, 0.3011], ["Mg", 0.1461, 0.7915, 0.1315], ["Mg", 0.3931, 0.5204, 0.7423], ["Mg", 0.881, 0.5871, 0.063], ["Mg", 0.6219, 0.6584, 0.2757], ["O", 0.966, 0.5474, 0.4105], ["O", 0.0011, 0.7473, 0.8151], ["O", 0.8834, 0.8564, 0.4693], ["O", 0.3067, 0.7335, 0.6125], ["Mg", 0.912, 0.41, 0.8359], ["O", 0.8116, 0.0066, 0.1997], ["Mg", 0.069, 0.5091, 0.2547], ["Mg", 0.8651, 0.0074, 0.3686], ["Mg", 0.6454, 0.9906, 0.2545], ["O", 0.5258, 0.1717, 0.5163], ["O", 0.6655, 0.8912, 0.8725], ["O", 0.6586, 0.8197, 0.2021], ["O", 0.4372, 0.4073, 0.6079], ["O", 0.2551, 0.1545, 0.3632], ["Mg", 0.032, 0.9121, 0.5833], ["Hf", 0.2462, 0.7561, 0.4495], ["O", 0.3975, 0.2938, 0.1191], ["Mg", 0.783, 0.3618, 0.0881], ["O", 0.8521, 0.679, 0.2665], ["Mg", 0.0494, 0.2278, 0.9664], ["O", 0.0041, 0.1109, 0.3456], ["O", 0.4724, 0.8734, 0.0437], ["O", 0.7678, 0.1628, 0.6061], ["O", 0.7026, 0.0476, 0.4133], ["Mg", 0.4241, 0.2348, 0.6745], ["O", 0.122, 0.8835, 0.4295], ["O", 0.8038, 0.4814, 0.9511], ["O", 0.8334, 0.2871, 0.3296], ["Mg", 0.8077, 0.0812, 0.0337], ["Hf", 0.3929, 0.079, 0.4355], ["O", 0.577, 0.6561, 0.9094], ["O", 0.7027, 0.4067, 0.4755], ["Hf", 0.9135, 0.1235, 0.7024], ["O", 0.4511, 0.4324, 0.8828], ["O", 0.2483, 0.9307, 0.1935], ["O", 0.0722, 0.3998, 0.9203], ["Mg", 0.3709, 0.2827, 0.9408], ["Mg", 0.3458, 0.8062, 0.9544], ["Hf", 0.524, 0.4025, 0.1931], ["Mg", 0.4874, 0.7463, 0.5167], ["Hf", 0.6802, 0.2305, 0.4233], ["Hf", 0.8151, 0.4785, 0.3416], ["Hf", 0.9896, 0.7407, 0.3742], ["O", 0.849, 0.2415, 0.8216], ["O", 0.1351, 0.1819, 0.1161], ["O", 0.0445, 0.6467, 0.0562], ["Mg", 0.0826, 0.5075, 0.5325], ["Hf", 0.3211, 0.5869, 0.2413], ["O", 0.4346, 0.8736, 0.8036], ["O", 0.1462, 0.6817, 0.2832], ["Mg", 0.1592, 0.7102, 0.7157], ["O", 0.9054, 0.935, 0.9827], ["O", 0.6171, 0.3561, 0.0386], ["O", 0.3286, 0.0927, 0.6162], ["O", 0.591, 0.2534, 0.2739], ["O", 0.3762, 0.4197, 0.3135], ["Hf", 0.1676, 0.5475, 0.9881], ["Mg", 0.5978, 0.4995, 0.585], ["O", 0.5128, 0.6354, 0.6688], ["O", 0.923, 0.4442, 0.1823], ["O", 0.16, 0.9088, 0.7094], ["Mg", 0.1571, 0.4016, 0.7507], ["O", 0.3929, 0.1044, 0.9834], ["O", 0.6337, 0.081, 0.0405], ["Mg", 0.4996, 0.1529, 0.1337], ["Mg", 0.3324, 0.9134, 0.6619], ["Mg", 0.4086, 0.8812, 0.2119], ["O", 0.7895, 0.7279, 0.0174], ["O", 0.2312, 0.5697, 0.8087], ["O", 0.5608, 0.1336, 0.7643], ["O", 0.0529, 0.1177, 0.5909]]}, "run_times": ["r²SCAN and HSE06 on the channel's crystal in our DFT code (8 atoms): 8 s on 16 vCPUs (Intel Xeon).", "melt, quench and vibrations of the glass with PET-MAD, 6 runs (115 atoms): 2,476 to 5,601 s each on 4 vCPUs (AMD EPYC).", "r²SCAN relaxation of the glass in our DFT code, 6 runs (115 atoms): 113 to 581 s each on 16 vCPUs (AMD EPYC, Intel Xeon).", "levels of the glass in our DFT code, once with HSE06 and twice with dielectric-dependent PBE0, 6 runs (115 atoms): 352 to 670 s each on 16 vCPUs (AMD EPYC, Intel Xeon).", "melt and quench of the insulator on the channel with PET-MAD, 10 runs (288 atoms): 747 to 1,734 s each on 16 vCPUs (AMD EPYC, Intel Xeon).", "r²SCAN relaxation of the stack in our DFT code, 10 runs (384 atoms): 267 to 905 s each on 16 vCPUs (Intel Xeon)."]}